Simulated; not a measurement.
{"formula": "BaIn2HfF8", "space_group": "P2/m", "property": "electric field gradients and quadrupole couplings", "method": {"name": "r²SCAN", "program": "dft", "known_error": "In our tests on 74 crystals, 83 quadrupole couplings of various elements lay typically 10% from the measured ones, and within 25% four times in five, though small ones can be far off."}, "notes": ["The gradients are for atoms at rest. Vzz is the tensor's principal value of largest size. A coupling is the size of eQVzz/h, for the isotope's tabulated quadrupole moment Q (Stone, IAEA, INDC(NDS)-0833, 2021). A site's number counts its element's sites in the structure's order.", "Spin–orbit coupling is left out, which can move the gradients at and beside In and Hf. In our tests it moved some heavy elements' by next to nothing, and Bi's in Bi₂Se₃ by over half.", "The remaining notes are on the crystal's structure and ground state.", "The gap of a halide in r²SCAN is typically 25 to 35% too narrow, by our tests."], "structure": {"cell": {"a": 4.45, "b": 7.873, "c": 6.467, "beta": 93.54}, "sites": [["Ba", "1a", 0, 0, 0], ["In", "2l", 0.5, 0.2502, 0.5], ["Hf", "1b", 0, 0.5, 0], ["F", "2m", 0.4951, 0, 0.2463], ["F", "2n", 0.3817, 0.5, 0.1772], ["F", "4o", 0.1079, 0.3032, 0.8159]], "relaxed_in": "r²SCAN", "starting_structure": "a calculated one from the Alexandria database"}, "values": {"sites": {"Ba": {"Vzz_1e21_V_per_m2": 6.78, "asymmetry": 0.66, "isotope": "137Ba", "quadrupole_coupling_size_MHz": 38.7, "highest_NQR_line_MHz": 20.7}, "In": {"Vzz_1e21_V_per_m2": 6.46, "asymmetry": 0.23, "Vzz_axis": "at 84° to its shortest bond (to F)", "isotope": "115In", "quadrupole_coupling_size_MHz": 121, "highest_NQR_line_MHz": 20.0}, "Hf": {"Vzz_1e21_V_per_m2": 32.2, "asymmetry": 0.33, "isotope": "177Hf", "quadrupole_coupling_size_MHz": 2620, "highest_NQR_line_MHz": 555}, "F1": {"Vzz_1e21_V_per_m2": 0.28, "asymmetry": 0.73}, "F2": {"Vzz_1e21_V_per_m2": 2.79, "asymmetry": 0.13}, "F3": {"Vzz_1e21_V_per_m2": 3.56, "asymmetry": 0.45}}}, "ground_state": {"method": "r²SCAN", "program": "dft", "energy_above_hull_meV_per_atom": 140, "magnetic_order": "none"}, "notes_on_the_results": {"notes": ["By Löwdin's projections, In's p orbital along the axis of Vzz holds 0.13 electrons, and the two across it 0.22 each on average. These counts move charge from anions to cations, so they compare only between sites with like neighbours, and to about 0.03 electron. In our tests an imbalance of under 0.2 electron followed the gradient poorly."]}, "run_times": {"this_property": ["r²SCAN single point with electric field gradients (12 atoms, 180 k-points): 18 s on 4 vCPUs (AMD EPYC).", "r²SCAN single point (12 atoms, 180 k-points): 37 s on 4 vCPUs (AMD EPYC).", "Together these used 3.7 vCPU-minutes."]}}